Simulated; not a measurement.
{"layers_of": "NH", "formula": "HN", "series": "Only the coverage changes.", "face": "tetragonal MoSi₂(110)", "about": "Part of a network of reactions for the thermal atomic layer deposition of MoSi2 on itself. The slab was cut from the crystal at rev-vdW-DF2's lattice (a = 3.215, c = 7.867 Å), and is 6.8 Å thick, with its lowest 50% of atoms held and Mo and Si outermost. In rev-vdW-DF2 its surface energy is 8% above that of the lowest face that was tried, (112), at chemical potentials midway between those of the film's equilibria with its two neighbouring solids. In rev-vdW-DF2's tests of this slab with Cl, CO and an adatom, a finer k-mesh than the energies' moved an energy of adsorption by up to 0.005 eV (0.2%), a wider cell (where the site was the same) by 0.007 eV (0.3%), and more held layers by 0.04 eV (2.1%), where the percentages are of those energies' mean size. The film is taken to be this form of the crystal, though it may grow in another, or be amorphous.", "method": "Plane-wave PAW DFT in our DFT code. rev-vdW-DF2 made the structures and vibrations, from starts that learned potentials proposed, and r²SCAN+rVV10, optB88-vdW and RPBE are single points on those structures. optB88-vdW is close kin to rev-vdW-DF2, so their agreement shows little. RPBE has no dispersion, so it binds large fragments too weakly, to the slab and to each other. A star marks what is adsorbed. Energies are electronic, with no zero-point energy unless they say so. PET-MAD ran with D3 dispersion. The slab is Mo28Si56, with its lowest 42 atoms held, in a cell of 1.25 nm² by 22.5 Å, with a dipole correction. Its k-mesh is 2×2 shifted for structures and 3×3 for energies, which are extrapolated from a Gaussian smearing of 0.2 eV. Each energy had a search for lower electronic states. rev-vdW-DF2's also tested for a magnet, and the other methods have spin only where it found one. Each layer is the lowest that was found with every copy whole and touching the slab, and with no atom of the slab over about 1.8 Å from its site. It has to repeat with the cell, so an order that doesn't fit is missed. Copies may not come within bonding distance, of about 1.25 single bonds, except by metal, Si or B atoms, or as bare P. Nothing here tests a layer against breaking up, or against a compound of the film.", "known_errors": ["Against 9 binding energies of H, O and small molecules on Ru, Rh and Ir, derived from measurements, the mean absolute error was 0.33 eV (29% of the mean size) in rev-vdW-DF2, 0.49 (43%) in r²SCAN+rVV10, 0.33 (29%) in optB88-vdW and 0.29 (25%) in RPBE. In rev-vdW-DF2, all of them were too strong. RPBE's error is mostly that of NH₃ and two alkanes, which it binds too weakly or not at all. In rev-vdW-DF2, 7 differences between them of over 0.2 eV (0.61 on average) were 25% off, and 100% had the right sign. So rev-vdW-DF2 missed our pass mark (0.2 eV and 25%, with differences under 50% off and 85% right in sign). Trends between faces are barely tested. No measured case had a halogen, a precursor or a large ligand, or was on Mo or a compound.", "Against the 7 densest layers seen in vacuum on Ru and Rh, the mean absolute error was 0.10 of a layer (17% of the mean size) in rev-vdW-DF2, 0.14 (23%) in r²SCAN+rVV10, 0.10 (17%) in optB88-vdW and 0.08 (14%) in RPBE. Ours end where one more molecule binds by under 30 kT, partly at assumed temperatures, and Cl's and Br's were 56% and 31% too dense in rev-vdW-DF2, though slow sticking may limit the measured ones. Against 2 measured falls of binding with coverage on Ru, the mean absolute error was 0.18 eV (41% of the mean size) in rev-vdW-DF2, 0.15 (34%) in r²SCAN+rVV10, 0.18 (40%) in optB88-vdW and 0.07 (16%) in RPBE. So rev-vdW-DF2 met our pass mark (20% in the layers, and 0.2 eV and 50% in the falls). No measured case was of a large ligand, or on Mo or a compound.", "For 42 random fragments and faces, a search twice as long from another seed differed by 0.010 eV a copy on average over 216 counts (4% of their mean change with coverage), and 0.24 at worst, where no atom of the slab had moved by over 0.8 Å. Where one had, it was 0.037 eV a copy on average over 69 counts (11% of their mean change with coverage), and 0.23 at worst.", "In 54 random cases with no spin in the narrower cells, VASP's r²SCAN+rVV10 gave the changes in a copy's mean energy with coverage within 0.011 eV of this program's on average (2.4% of their mean size), and 0.05 eV at worst."], "search": "At each count the learned potential PET-MAD began 48 to 112 relaxations, of ordered and random arrangements and of changes to the lowest. Another learned potential also ranked the lowest, with short anneals. DFT relaxed up to 4 of each count, and a lower one may exist.", "reaction": "NH3(g) → NH* + H2(g)", "how_to_read": "A further copy's energy is the mean for those added since the row before. Structures have z from the clean slab's highest atom. Distances between copies leave out H. Only the last listed copy vibrates, with everything else still, and it needn't be a typical one.", "clean_face_in_rev-vdW-DF2": {"sides_Å": [[12.02, 0.0], [-6.0, 10.42]], "repeats_of_its_smallest_cell": 7, "work_function_eV": 4.45, "highest_atoms_Å": "Si -1.30 7.20 -2.26; Si -4.73 10.17 -2.26; Si 2.13 4.22 -2.26; Si 2.99 8.68 -2.26; Si 5.56 1.24 -2.26; Si 6.42 5.71 -2.26; Si 9.86 2.73 -2.26; Si 0.45 9.17 -2.26; Si 3.02 1.73 -2.26; Si 3.88 6.20 -2.26; Si 10.75 0.25 -2.26; Si 7.31 3.22 -2.26; Si -3.84 7.69 -2.26; Si -0.41 4.71 -2.26; Mo -2.14 9.67 -2.31; Mo 0.43 2.23 -2.31; Mo 1.29 6.70 -2.31; Mo 8.16 0.74 -2.31; Mo 4.72 3.72 -2.31; Mo 5.58 8.19 -2.31; Mo -3.00 5.21 -2.31; Si -0.90 9.43 0.00; Si 1.68 1.99 0.00; Si 2.54 6.45 0.00; Si 9.40 0.50 0.00; Si 5.97 3.48 0.00; Si 6.83 7.94 0.00; Si -1.76 4.97 0.00; Si 0.04 6.94 0.00; Si -3.39 9.92 0.00; Si 3.48 3.96 0.00; Si 4.34 8.43 0.00; Si 6.91 0.99 0.00; Si 7.77 5.45 0.00; Si -0.82 2.48 0.00; Mo -2.57 7.44 -0.11; Mo 0.00 0.00 -0.11; Mo 0.86 4.46 -0.11; Mo 1.72 8.93 -0.11; Mo 4.29 1.49 -0.11; Mo 5.15 5.95 -0.11; Mo 8.59 2.98 -0.11"}, "layers": [{"copies": 1, "per_nm²": 0.8, "each_further_copy_eV": {"rev-vdW-DF2": -0.9, "r²SCAN+rVV10": -0.95, "optB88-vdW": -0.93, "RPBE": -0.4, "range": "0.55 eV, 69% of their mean size (0.05 eV without RPBE)", "signs": "agree"}, "in_rev-vdW-DF2": {"copies_by_their_bonds": {"N to 2 Mo and 2 Si": 1}, "bonds_to_the_slab_Å": {"N–Mo": "2.57 to 2.58", "N–Si": "1.83"}, "mean_bader_charge_e": -1.4, "work_function_eV": 4.23, "largest_move_of_a_slab_atom_Å": 0.15, "the_last_copy's_wavenumbers_cm-1": "129 444 571 679 933 3368", "structure_Å": "N 8.16 0.75 1.11; H 8.16 0.75 2.14"}}, {"copies": 3, "per_nm²": 2.4, "each_further_copy_eV": {"rev-vdW-DF2": -0.72, "r²SCAN+rVV10": -0.76, "optB88-vdW": -0.76, "RPBE": -0.23, "range": "0.53 eV, 86% of their mean size (0.04 eV without RPBE)", "signs": "agree"}, "mean_of_all_copies_eV": {"rev-vdW-DF2": -0.78, "r²SCAN+rVV10": -0.82, "optB88-vdW": -0.82, "RPBE": -0.29}, "in_rev-vdW-DF2": {"copies_by_their_bonds": {"N to 1 Mo and 2 Si": 2, "N to 2 Mo and 2 Si": 1}, "bonds_to_the_slab_Å": {"N–Mo": "2.53 to 2.58", "N–Si": "1.82 to 1.84"}, "to_the_nearest_other_copy_Å": "4.55 to 4.61", "mean_bader_charge_e": -1.41, "work_function_eV": 3.82, "largest_move_of_a_slab_atom_Å": 0.15, "the_last_copy_is_bonded": "N to 1 Mo and 2 Si", "the_last_copy's_wavenumbers_cm-1": "150 442 578 649 914 3390", "structure_Å": "N 8.13 0.81 1.14; H 8.12 0.83 2.16; N 1.29 6.70 1.13; H 1.29 6.70 2.15; N 0.46 2.17 1.14; H 0.46 2.14 2.16"}}, {"copies": 7, "per_nm²": 5.6, "each_further_copy_eV": {"rev-vdW-DF2": -0.22, "r²SCAN+rVV10": -0.24, "optB88-vdW": -0.26, "RPBE": 0.3, "range": "0.56 eV, 220% of their mean size (0.04 eV without RPBE)", "signs": "differ, but only by RPBE's"}, "mean_of_all_copies_eV": {"rev-vdW-DF2": -0.46, "r²SCAN+rVV10": -0.49, "optB88-vdW": -0.5, "RPBE": 0.05}, "in_rev-vdW-DF2": {"copies_by_their_bonds": {"N to 2 Mo and 2 Si": 4, "N to 1 Mo and 2 Si": 3}, "bonds_to_the_slab_Å": {"N–Mo": "2.28 to 2.64", "N–Si": "1.79 to 1.85"}, "to_the_nearest_other_copy_Å": "2.83 to 4.48", "mean_bader_charge_e": -1.43, "work_function_eV": 2.92, "largest_move_of_a_slab_atom_Å": 0.27, "the_last_copy_is_bonded": "N to 1 Mo and 2 Si", "the_last_copy's_wavenumbers_cm-1": "216 493 588 617 939 3387", "structure_Å": "N -2.15 9.65 1.16; H -2.16 9.65 2.19; N 4.76 3.70 1.17; H 4.79 3.71 2.19; N 1.28 6.66 1.15; H 1.26 6.63 2.17; N 8.16 0.65 1.18; H 8.16 0.64 2.20; N 5.62 8.10 1.15; H 5.64 8.08 2.17; N 0.44 1.69 1.24; H 0.47 1.68 2.26; N -1.43 3.78 0.94; H -1.47 3.85 1.96"}}, {"copies": 10, "per_nm²": 8.0, "each_further_copy_eV": {"rev-vdW-DF2": 0.03, "r²SCAN+rVV10": -0.01, "optB88-vdW": -0.05, "RPBE": 0.61, "range": "0.66 eV, 377% of their mean size (0.08 eV without RPBE)", "signs": "differ, but only by RPBE's"}, "mean_of_all_copies_eV": {"rev-vdW-DF2": -0.31, "r²SCAN+rVV10": -0.35, "optB88-vdW": -0.36, "RPBE": 0.22}, "in_rev-vdW-DF2": {"copies_by_their_bonds": {"N to 2 Mo and 2 Si": 6, "N to 1 Mo and 2 Si": 4}, "bonds_to_the_slab_Å": {"N–Mo": "2.23 to 2.65", "N–Si": "1.75 to 1.86"}, "to_the_nearest_other_copy_Å": "2.70 to 3.82", "mean_bader_charge_e": -1.46, "work_function_eV": 2.41, "largest_move_of_a_slab_atom_Å": 0.76, "the_last_copy_is_bonded": "N to 2 Mo and 2 Si", "the_last_copy's_wavenumbers_cm-1": "187 409 570 618 840 3412", "structure_Å": "N 4.24 7.24 1.37; H 4.61 7.28 2.32; N 7.23 6.80 0.89; H 7.24 6.83 1.91; N 0.43 2.24 1.17; H 0.42 2.22 2.19; N 8.19 0.74 1.12; H 8.21 0.73 2.14; N 1.38 7.45 1.37; H 1.17 7.66 2.35; N 2.40 4.90 1.37; H 2.16 4.65 2.34; N 8.85 4.59 1.21; H 8.84 4.56 2.23; N -0.90 6.02 0.90; H -0.91 6.03 1.92; N 4.88 3.57 1.21; H 4.98 3.52 2.22; N -2.12 9.64 1.17; H -2.11 9.65 2.19"}}, {"copies": 14, "per_nm²": 11.2, "mean_of_all_copies_eV": {"rev-vdW-DF2": -0.1, "r²SCAN+rVV10": -0.1, "optB88-vdW": -0.17, "RPBE": 0.45}, "in_rev-vdW-DF2": {"copies_by_their_bonds": {"N to 1 Mo and 2 Si": 9, "N to 2 Mo and 2 Si": 4, "N to 1 Mo and 1 Si": 1}, "bonds_to_the_slab_Å": {"N–Mo": "2.21 to 2.59", "N–Si": "1.71 to 1.89"}, "to_the_nearest_other_copy_Å": "2.68 to 2.88", "mean_bader_charge_e": -1.45, "work_function_eV": 2.51, "largest_move_of_a_slab_atom_Å": 0.9, "the_last_copy_is_bonded": "N to 2 Mo and 2 Si", "the_last_copy's_wavenumbers_cm-1": "267 540 622 700 948 3378", "structure_Å": "N 4.19 7.06 1.42; H 4.61 7.15 2.35; N 7.09 6.72 0.82; H 7.19 6.72 1.84; N 0.18 2.28 1.16; H 0.05 2.28 2.17; N 8.30 1.40 1.31; H 8.58 1.61 2.27; N 1.28 7.46 1.43; H 0.99 7.70 2.38; N 2.30 4.85 1.46; H 2.13 4.55 2.42; N 8.81 4.66 1.18; H 8.74 4.56 2.20; N -0.83 5.91 0.86; H -0.87 5.95 1.88; N 4.84 3.76 1.12; H 4.92 3.74 2.14; N -2.06 9.04 1.35; H -1.67 9.02 2.29; N 2.75 1.23 1.48; H 3.08 1.48 2.42; N 5.49 0.99 1.96; H 5.64 1.82 2.56; N -4.97 9.36 1.43; H -5.36 9.24 2.37; N 4.01 9.72 0.84; H 3.94 9.70 1.86"}}, {"copies": 17, "per_nm²": 13.6, "mean_of_all_copies_eV": {"rev-vdW-DF2": 0.03, "r²SCAN+rVV10": 0.06, "optB88-vdW": -0.07, "RPBE": 0.59}, "in_rev-vdW-DF2": {"copies_by_their_bonds": {"N to 1 Mo and 2 Si": 11, "N to 1 Mo and 1 Si": 3, "N to 2 Mo and 2 Si": 2, "N to 1 Si": 1}, "bonds_to_the_slab_Å": {"N–Mo": "2.09 to 2.62", "N–Si": "1.68 to 1.87"}, "to_the_nearest_other_copy_Å": "2.62 to 2.91", "mean_bader_charge_e": -1.41, "work_function_eV": 3.84, "largest_move_of_a_slab_atom_Å": 1.71, "the_last_copy_is_bonded": "N to 1 Mo and 2 Si", "the_last_copy's_wavenumbers_cm-1": "383 540 715 794 1031 3325", "structure_Å": "N 1.29 7.52 1.52; H 1.16 7.95 2.44; N 4.33 3.64 1.03; H 4.00 3.76 2.00; N 3.89 6.63 1.16; H 4.42 6.58 2.06; N 5.99 5.56 2.32; H 5.73 4.67 2.74; N 2.12 0.80 0.82; H 2.24 0.72 1.84; N -1.26 8.52 1.20; H -1.46 8.91 2.12; N 8.82 4.70 1.53; H 9.28 4.17 2.38; N 10.11 2.89 3.07; H 9.37 2.44 3.63; N 4.74 0.79 2.20; H 4.42 1.53 2.84; N 10.43 0.62 1.12; H 10.42 0.00 1.94; N 6.97 2.63 1.63; H 7.24 3.09 2.51; N -4.01 7.36 1.54; H -3.88 7.91 2.40; N 1.65 10.41 1.42; H 2.05 10.14 2.33; N 5.57 8.63 1.11; H 5.61 8.75 2.13; N 1.82 4.75 2.13; H 1.09 4.87 2.84; N -0.76 5.73 0.86; H -0.84 5.61 1.88; N 0.07 2.83 1.26; H 0.51 3.00 2.17"}}, {"copies": 18, "per_nm²": 14.4, "mean_of_all_copies_eV": {"rev-vdW-DF2": 0.1, "r²SCAN+rVV10": 0.11, "optB88-vdW": 0.0, "RPBE": 0.67}, "in_rev-vdW-DF2": {"copies_by_their_bonds": {"N to 1 Mo and 2 Si": 10, "N to 1 Mo and 1 Si": 5, "N to 2 Mo and 2 Si": 3}, "bonds_to_the_slab_Å": {"N–Mo": "2.08 to 2.53", "N–Si": "1.67 to 2.10"}, "to_the_nearest_other_copy_Å": "2.51 to 2.76", "mean_bader_charge_e": -1.39, "work_function_eV": 3.49, "largest_move_of_a_slab_atom_Å": 1.62, "the_last_copy_is_bonded": "N to 1 Mo and 1 Si", "the_last_copy's_wavenumbers_cm-1": "228 337 646 740 764 3373", "structure_Å": "N 0.99 2.92 1.48; H 0.48 3.04 2.36; N 1.47 0.21 1.50; H 1.51 -0.43 2.31; N 1.28 5.84 1.60; H 1.18 5.44 2.54; N 5.04 3.48 0.90; H 5.11 3.29 1.91; N 4.17 5.83 2.08; H 4.23 4.93 2.56; N 10.57 1.61 0.78; H 10.45 1.60 1.80; N 6.00 0.37 0.82; H 5.80 -0.12 1.72; N -1.29 6.61 0.98; H -1.67 6.49 1.93; N -2.08 9.22 1.02; H -2.07 8.99 2.02; N 6.71 5.72 1.44; H 6.49 5.18 2.28; N 3.07 7.82 0.84; H 3.14 8.09 1.83; N 7.72 2.57 2.11; H 8.41 2.48 2.87; N 0.59 8.52 2.08; H 1.30 8.41 2.82; N 5.69 8.53 1.47; H 5.25 8.67 2.38; N 9.31 4.49 1.08; H 9.36 4.32 2.08; N -3.60 7.72 2.33; H -3.39 6.87 2.88; N 8.62 -0.06 1.35; H 8.96 -0.41 2.25; N 3.76 1.70 2.31; H 3.94 0.84 2.84"}}, {"copies": 19, "per_nm²": 15.2, "mean_of_all_copies_eV": {"rev-vdW-DF2": 0.29, "r²SCAN+rVV10": 0.31, "optB88-vdW": 0.19, "RPBE": 0.86}, "in_rev-vdW-DF2": {"copies_by_their_bonds": {"N to 1 Mo and 2 Si": 8, "N to 1 Mo and 1 Si": 6, "N to 2 Mo and 2 Si": 4, "N to 1 Si": 1}, "bonds_to_the_slab_Å": {"N–Mo": "2.07 to 2.45", "N–Si": "1.65 to 1.91"}, "to_the_nearest_other_copy_Å": "2.46 to 2.89", "mean_bader_charge_e": -1.37, "work_function_eV": 3.87, "moment_of_the_cell_μB": 0.53, "largest_move_of_a_slab_atom_Å": 1.65, "the_last_copy_is_bonded": "N to 1 Mo and 2 Si", "the_last_copy's_wavenumbers_cm-1": "365 460 541 616 784 3347", "structure_Å": "N -1.14 7.73 0.79; H -1.19 7.72 1.82; N 3.66 5.87 2.06; H 3.54 5.10 2.73; N 2.03 3.29 1.05; H 2.14 3.79 1.95; N 0.59 9.50 1.55; H 0.52 8.98 2.43; N -1.28 3.87 0.63; H -1.52 3.82 1.65; N 3.85 9.69 0.72; H 4.13 9.68 1.72; N -2.85 5.94 1.06; H -2.33 6.13 1.93; N 5.28 7.51 1.17; H 4.70 7.23 2.00; N -2.31 9.96 0.94; H -2.61 10.08 1.94; N 4.76 3.56 0.84; H 4.94 3.44 1.86; N -3.81 8.01 1.99; H -3.70 7.26 2.68; N 6.37 5.36 2.00; H 6.04 5.70 2.91; N -0.18 1.72 1.39; H -0.74 1.42 2.19; N 2.25 1.05 2.93; H 2.58 1.73 3.63; N 8.15 1.32 1.35; H 8.67 1.37 2.23; N 5.30 1.59 2.27; H 4.60 1.12 2.86; N 8.80 3.67 2.31; H 8.22 3.07 2.91; N -6.05 9.79 2.30; H -5.37 10.30 2.88; N 0.79 5.92 1.59; H 0.31 5.63 2.45"}}], "denser_layers": "The search stopped once further copies bound over 3.5 eV more weakly than a lone one on PET-MAD. ", "lower_structures": ["In rev-vdW-DF2, with 17 in the cell, a start in which two copies came within bonding distance ended 0.90 eV a cell lower, so that layer is at best metastable.", "In rev-vdW-DF2, with 19 in the cell, a start in which one of the slab's atoms left its site ended 3.38 eV a cell lower, so that layer is at best metastable."], "whether_the_methods_agree_on_further_copies": {"margin_eV": 0.05, "on_each_member's_sign": {"agree": 2, "disagree": 1, "too_close_to_tell": 1}, "on_each_pair's_order": {"agree": 6, "disagree": 0}}, "doubts": ["Some of these results are doubtful; see the notes after them."], "notes_on_the_results": {"doubts": ["With 14, 17, 18, 19 in the cell, atoms of the slab move by up to 1.7 Å, which the listed structures don't show. So those energies include a lifting of atoms or a rebuilding of the face, which wasn't searched for itself. They can lie several eV a cell above the lowest, so no further copy's energy is listed between such a row and the next."]}, "run_times": ["a search for a fragment's layers with the learned potential PET-MAD (126 atoms): 3,395 s on 16 vCPUs (AMD EPYC).", "anneals by molecular dynamics, and relaxations with a learned potential, and not DFT, 8 runs (86 to 122 atoms): 83 to 154 s each on one shared H100.", "relaxations with a learned potential, and not DFT, 8 runs (86 to 122 atoms): 1 to 2 s each on one shared H100.", "rev-vdW-DF2 relaxation of a slab in our DFT code, 31 runs (84 to 122 atoms): 23 to 710 s each on 16 vCPUs (AMD EPYC, Intel Xeon).", "rev-vdW-DF2 single point on a slab in our DFT code, with a search for lower electronic states, 10 runs (84 to 122 atoms): 35 to 1,880 s each on 16 vCPUs (AMD EPYC, Intel Xeon).", "r²SCAN+rVV10 single point on a slab in our DFT code, with a search for lower electronic states, 8 runs (84 to 120 atoms): 115 to 794 s each on 16 vCPUs (AMD EPYC, Intel Xeon).", "optB88-vdW single point on a slab in our DFT code, with a search for lower electronic states, 8 runs (84 to 120 atoms): 45 to 157 s each on 16 vCPUs (AMD EPYC, Intel Xeon).", "RPBE single point on a slab in our DFT code, with a search for lower electronic states, 8 runs (84 to 120 atoms): 36 to 117 s each on 16 vCPUs (AMD EPYC, Intel Xeon).", "rev-vdW-DF2 force constants of an adsorbate by finite differences in our DFT code, 8 runs (86 to 122 atoms): 148 to 325 s each on 16 vCPUs (AMD EPYC, Intel Xeon).", "r²SCAN+rVV10 single point on a slab in our DFT code, with a search for lower electronic states (122 atoms): 937 s on 32 vCPUs (Intel Xeon).", "optB88-vdW single point on a slab in our DFT code, with a search for lower electronic states (122 atoms): 222 s on 32 vCPUs (AMD EPYC).", "RPBE single point on a slab in our DFT code, with a search for lower electronic states (122 atoms): 214 s on 32 vCPUs (AMD EPYC)."]}